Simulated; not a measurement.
{"formula": "Ti3RuSe6", "space_group": "R-3", "property": "orbital make-up of the electronic states", "method": {"name": "r²SCAN, with Löwdin's projections of the states", "program": "our DFT code", "known_error": "In our tests on 61 crystals, our DFT code and VASP agreed within 0.05 eV on a centre and 1 point on a share nine times in ten, but another choice of orbitals often changes a share by 10 to 60% of itself, and typically moves a centre by 0.1 eV, or by 0.3 for an early metal's d and 0.7 for a metal's p."}, "notes": ["Our DFT code projects the states on free atoms' orbitals, made orthogonal by Löwdin's method, and our own script averages over energy, so counts and shares are approximate.", "A shell's centre is the mean energy of the middle 80% of its filled states, over all its element's atoms, and its marks are the means around their 10% and 90% points. Its count includes its share of the bonds, so a formally empty shell has one too.", "Energies are from the Fermi level, and states are counted down to −12 eV, or −17 for Ti 3d and Se 4p. A shell may have gaps between its marks, so its centre is a mean and needn't be a level. Weight in a distant band can pull a mark far out, and the centre too.", "Densities of states are of both spins, and are converged to about 5%, except beside narrow peaks and in dips. Those at the Fermi level are averaged over about 0.1 eV, so beside a steep edge they take in its tail.", "The rest of the states lies in shells that aren't named, such as most elements' outer s, or in no orbital, as between the atoms. Most metals' empty p shells aren't projected on, so their neighbours' counts and shares take in part of that weight.", "These states are calculated without spin–orbit coupling, which would split Se 4p."], "caution": "The crystal's structure or ground state is in some doubt; see the notes after the results.", "structure": {"cell": {"a": 6.182, "c": 17.818}, "sites": [["Ti", "3a", 0, 0, 0], ["Ti", "6c", 0, 0, 0.3328], ["Ru", "3b", 0, 0, 0.5], ["Se", "18f", 0.001, 0.3349, 0.5804]], "relaxed_in": "r²SCAN", "starting_structure": "a calculated one from the Alexandria database"}, "values": {"filled_shells": {"Ti 3d": {"electrons_per_atom": 2.8, "centre_eV": -2.84, "lower_mark_eV": -7.2, "upper_mark_eV": -0.3}, "Ru 4d": {"electrons_per_atom": 7.2, "centre_eV": -2.53, "lower_mark_eV": -5.3, "upper_mark_eV": -0.7}, "Se 4p": {"electrons_per_atom": 4.5, "centre_eV": -3.93, "lower_mark_eV": -5.8, "upper_mark_eV": -1.9}}, "states_at_the_fermi_level_per_eV_per_atom": 0.53, "mean_states_per_eV_per_atom_in_ranges_from_the_fermi_level": {"−1.5 to 0 eV": 0.5, "−0.3 to 0 eV": 0.5, "0 to 0.3 eV": 0.52, "0 to 1.5 eV": 0.96}, "shares_at_the_fermi_level_percent": {"Ti 3d": 70, "Ru 4d": 14, "Se 4p": 11, "the rest": 4}, "states_at_the_fermi_level_per_eV_per_atom_of_its_element": {"Ti 3d": 1.23, "Ru 4d": 0.77, "Se 4p": 0.1}}, "ground_state": {"method": "r²SCAN", "program": "our DFT code", "energy_above_hull_meV_per_atom": 34, "magnetic_order": "ferromagnetic", "kind_of_order_is_decided_in_this_method": false}, "notes_on_the_results": {"notes": ["Within 1.5 eV of the Fermi level the density of states, per eV and atom and averaged over about 0.1 eV, is highest (1.71) at +1.45 eV. Within 1.5 eV of the Fermi level it is lowest (0.17) at −0.50 eV.", "The remaining notes are on the crystal's structure and ground state.", "The magnetic order is undecided, since the lowest states are too close to rank with confidence. DFT often gives a metal weak moments that the real one lacks, so this one's may not be real."]}, "run_times": {"this_property": ["Our DFT code, r²SCAN single point with density of states (10 atoms, 7×7×7 k-mesh, 13×13×13 k-mesh for the density of states, spin-polarised): 43 s on 16 vCPUs (AMD EPYC)."]}}